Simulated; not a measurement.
{"formula": "AgTaS2", "space_group": "P6_3/mmc", "property": "optical response and colour of a metal", "method": {"name": "r²SCAN", "program": "dft", "known_error": "In our tests on 21 metals, its reflectance near 633 nm missed the measured one by 4 percentage points in the median, but by 19 to 28 in copper, TiN and AuAl₂, and in an earlier test by 38 in VN."}, "notes": ["The spectrum is that of independent particles, without local fields or spin–orbit coupling. The free electrons' damping isn't calculated, but taken as 0.1 eV. The transitions between bands are smeared by 0.1 eV, and their lifetimes, which would smooth peaks and dips, are left out.", "A reflectance is a flat surface's at normal incidence, and the colour is that of its mirror reflection in daylight. They and ε are means over polarisations. The film is free-standing and has that mean ε, and the sunlight is AM1.5G. The sphere is far smaller than the wavelength, and a value for a range is a mean over photon energy. The dip is the lowest clear local minimum from 390 to 750 nm, and its place is only rough.", "r²SCAN puts the filled d bands of Ag too high, so any transitions from them begin too low, in a true metal by some tenths of an eV.", "The lowest plasmon is taken as the first energy at which ε₁ rises through zero with an ε₂ under 2, or under 5 if that zero is sharp. The strongest peak of energy loss can lie far higher. Over 8 eV ε₁ often grazes zero, so the plasmon can be many eV wide, and another zero could have counted. Its energy hasn't been tested against measurement.", "The remaining notes are on the crystal's structure and ground state.", "r²SCAN puts Cu's and Ag's filled d levels too high, so such a compound's gap is typically 0.6 to 1.1 eV too narrow, and can close."], "structure": {"cell": {"a": 3.325, "c": 15.797}, "sites": [["Ag", "2a", 0, 0, 0], ["Ta", "2c", "1/3", "2/3", 0.25], ["S", "4e", 0, 0, 0.152]], "relaxed_in": "r²SCAN", "starting_structure": "a calculated one, made by putting other elements into a structure from the Materials Project or the Crystallography Open Database and relaxing it with the learned potential PET-OMat"}, "values": {"unscreened_plasma_energy_of_free_electrons_eV": 1.57, "least_unscreened_plasma_energy_over_polarisations_eV": 1.43, "polarisation_of_plasmon_and_onset": "across c", "lowest_plasmon_eV": 20.4, "interband_onset_eV": 0.64, "reflectance_percent": {"450 nm": 23, "550 nm": 42, "633 nm": 38, "650 nm": 37}, "permittivity_at_633_nm": {"ε1": 9.9, "ε2": 12}, "dip_in_reflectance": {"wavelength_nm": 460, "reflectance_percent": 21}, "interband_ε2": {"0.5 eV": 0.01, "0.75 eV": 3.4, "1 eV": 11, "1.25 eV": 11, "1.5 eV": 12, "2 eV": 12, "3 eV": 5.4, "5 eV": 6.5}, "colour_CIELAB": {"L*": 69, "a*": -8, "b*": 20, "C*": 21}, "sunlight_absorbed_by_an_opaque_piece_percent": 62, "daylight_through_a_10_nm_film_percent": 38, "width_of_hyperbolic_range_eV": 0.09, "absorption_of_a_small_sphere_in_water_um2_per_um3": {"400 to 700 nm": 12, "700 to 1350 nm": 4.6}, "mean_interband_ε2_from_800_to_2500_nm": 8.0}, "ground_state": {"method": "r²SCAN", "program": "dft", "energy_above_hull_meV_per_atom": 18, "magnetic_order": "none"}, "notes_on_the_results": {"notes": ["The free electrons' plasma energy is 1.57 eV (1.6 across c and 1.4 along c). The plasmon is given for light polarised across c, where the crystal conducts best. That polarisation's ε₁ first rises through zero at 0.37 eV, but with an ε₂ of 4.9 that is too damped to count as a plasmon. With such a loss a zero counts only if its width is under a fifth of its energy, and this one's width is 0.09 eV, which depends on the assumed damping. The lowest zero that is sharp, or has little loss, is the plasmon at 20.40 eV. By axis, the lowest plasmons are: none under 8 eV (a zero at 0.37 eV is too damped) across c and 2.63 eV (a zero at 0.35 eV is too damped) along c.", "Up to 8 eV, the mean ε₂ of the transitions between bands has local peaks of 14 at 2.2 eV, 13 at 3.8 eV, 12 at 5.5 eV and 9.4 at 6.8 eV. For light polarised across c, the ε₂ of the transitions between bands first reaches 1 at 0.64 eV. A clear window, in which it stays under 1 just above the plasmon, is looked for only where the plasmon lies under 5 eV.", "At 633 nm, by axis, ε is 9.0 + 7.2i across c and 12 + 21i along c. Depending on the polarisation, it reflects 32% across c and 50% along c, a contrast of 18 points.", "Between 0.5 and 5 eV, a small sphere of it in water absorbs with its most prominent peak at 2.55 eV, where its cross-section for each volume is 39 μm² per μm³ and ε is −2.9 + 2.7i for the polarisation that absorbs most. The sphere's plasmon needs ε₁ near −3.5 and a small ε₂.", "From 2.47 eV to 2.56 eV the crystal is hyperbolic: ε₁ is negative for one polarisation and positive for another, and in both larger in size than ε₂. The loss matters least at 2.52 eV, where ε is 6.2 + 4.7i across c and −4.2 + 3.4i along c. Its lower end is set by the positive ε₁, and just beyond it ε is 5.2 + 5.4i across c. Its upper end is set by the negative ε₁, and just beyond it ε is −2.0 + 2.3i along c."]}, "run_times": {"this_property": ["r²SCAN single point with independent-particle optics (8 atoms, 507 k-points, 100 bands, k·p interpolation between the k-points): 46 s on 4 vCPUs (AMD EPYC)."]}}